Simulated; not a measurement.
{"formula": "CaTaO2N", "space_group": "Pmc2_1", "property": "relaxed structure and ground state", "method": {"name": "vdW-DF3-opt2", "program": "VASP 6.6.1", "in_general": "The crystal is relaxed with density functional theory in VASP, a plane-wave PAW code, using vdW-DF3-opt2, a nonlocal van der Waals functional, with spin. DFT starts from a learned potential's guess (PET-MAD or PET-OMat) where that lies near the starting structure, and from the starting structure too where the guess goes far. A few collinear magnetic orders are tried wherever a moment survives, and the relaxation keeps the starting symmetry unless such an order lowers it. All this is at 0 K, for perfectly ordered crystals, without zero-point energy, spin–orbit coupling or a Hubbard U. VASP gives the energies, forces and stresses, and our own optimiser moves the atoms and the cell, with the stress corrected for the finite cutoff.", "caveats": ["The real crystal has O and N mixed. This is an ordered model of it."]}, "values": {"volume_Å3_per_atom": 12.24, "density_g_per_cm3": 7.24, "formation_energy_eV_per_atom": -2.63, "band_gap_eV": 1.63, "least_direct_gap_eV": 1.66, "magnetic_order": "none"}, "structure": {"cell": {"a": 7.791, "b": 5.546, "c": 5.666}, "sites": [["Ca", "2a", 0, 0.2345, 0], ["Ca", "2b", 0.5, 0.2587, 0.0893], ["Ta", "4c", 0.2543, 0.2641, 0.5498], ["O", "2a", 0, 0.334, 0.5569], ["O", "2b", 0.5, 0.149, 0.5069], ["O", "4c", 0.2006, 0.0403, 0.241], ["N", "4c", 0.2978, 0.4625, 0.8237]], "relaxed_in": "vdW-DF3-opt2", "starting_structure": "a calculated one from the Materials Project", "before_relaxation": {"space_group": "Pmc2_1", "cell": {"a": 7.858, "b": 5.597, "c": 5.715}, "sites": [["Ca", "2a", 0, 0.2321, 0], ["Ca", "2b", 0.5, 0.2577, 0.0868], ["Ta", "4c", 0.2541, 0.2654, 0.5494], ["O", "2a", 0, 0.332, 0.5555], ["O", "2b", 0.5, 0.1533, 0.5084], ["O", "4c", 0.202, 0.0376, 0.2414], ["N", "4c", 0.296, 0.4643, 0.8212]]}}, "notes_on_the_results": {"notes": ["Relaxed CaTaO₂N: space group Pmc2_1, 20 atoms in the primitive cell, 12.24 Å³ per atom, 7.24 g/cm³", "Neighbours: Ca1 has 6 O at 2.34 to 2.63 Å and 2 N at 2.82 Å [2 more O at 3.17 to 3.20 Å]. Ca2 has 4 O (1 at 2.31, 1 at 2.44 and 2 at 2.77 Å) and 4 N (2 at 2.45 and 2 at 2.58 Å) [2 more O at 3.32 to 3.36 Å]. Ta has 2 N at 1.93 and 2.01 Å and 4 O at 2.02 to 2.19 Å [TaN₂O₄ octahedron, angles 85 to 96°]. O1 and O2 have 2 Ta at 2.02 to 2.03 Å (141 to 158° apart) and 2 Ca at 2.31 to 2.57 Å. O3 has 2 Ta at 2.05 and 2.19 Å and 3 Ca (1 at 2.34, 1 at 2.63 and 1 at 2.77 Å). N has 2 Ta at 1.93 and 2.01 Å (156° apart) and 3 Ca (1 at 2.45, 1 at 2.58 and 1 at 2.82 Å). The shortest Ca–Ta distance is 3.23 Å, Ta–Ta 3.83 Å and Ca–Ca 3.85 Å.", "Formation energy: −2.630 eV per atom, from fcc Ca (space group Fm-3m), bcc Ta (space group Im-3m), O₂ molecules and N₂ molecules.", "Magnetism: no moments survive from a start with parallel spins.", "Band gap (vdW-DF3-opt2): 1.63 eV, indirect, from the zone-boundary point k = (0.5, 0, 0) to Γ. The least direct gap is 1.66 eV, at Γ. Here k is in the reciprocal axes of the conventional cell."]}, "run_times": {"this_calculation": ["The learned potential PET-MAD, first guess at the structure, which DFT may not use (20 atoms): 10 s on 4 vCPUs (AMD EPYC).", "VASP, vdW-DF3-opt2 single point, 2 runs (20 atoms): 72 s (24 k-points, spin-polarised, light settings) and 1.7 min (90 k-points) on 32 vCPUs (AMD EPYC).", "The learned potential PET-OMat, finite-difference Hessian to precondition DFT's relaxation (20 atoms): 9 s on 4 vCPUs (AMD EPYC).", "VASP, vdW-DF3-opt2 relaxation (20 atoms, 24 k-points, 4 steps): 3.1 min on 32 vCPUs (AMD EPYC).", "VASP, vdW-DF3-opt2 single point with band energies (20 atoms, 36 k-points, bands at 110 k-points): 5.7 min on 32 vCPUs (AMD EPYC).", "Together these used 6.3 vCPU-hours."]}}